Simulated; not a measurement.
{"formula": "CaCo2O4", "space_group": "Pnma", "property": "Bader charges", "method": {"name": "r²SCAN+U (U = 2.3 eV on Co), with Bader's analysis of the density", "program": "our DFT code", "known_error": "In our tests on over 100 crystals, our DFT code's and VASP's mean charges of an element differed by 0.01 e in the median, and by about 0.3 e at most, in perchlorates, where our DFT code's match a calculation with all the electrons."}, "notes": ["Sites are numbered by element in the order of the structure's list, and are given only where an element's atoms differ by 0.05 e or more.", "A Bader charge is not an oxidation state: in a salt it's usually smaller, and in an alloy it also counts how the atoms share the space.", "Our own script averages the atoms' charges, and gives any maximum of the density on a bond between two like atoms of a non-metal or metalloid to those atoms.", "The remaining notes are on the crystal's structure and ground state.", "A real form can lie above another if it is made at high pressure or temperature. DFT can also misrank two forms, as r²SCAN puts rutile above anatase, and hcp Co above bcc.", "In a compound of low-spin Fe, Co or Ni without moments, the gap in r²SCAN+U can be too wide as well as too narrow."], "values": {"mean_charges_e": {"Ca": 1.55, "Co": 1.48, "O": -1.13}, "charges_of_unlike_sites_e": {"O1": -1.1, "O2": -1.17, "O3": -1.11, "O4": -1.15}, "mean_basin_volumes_Å3": {"Ca": 10.0, "Co": 7.4, "O": 10.1}}, "structure": {"cell": {"a": 8.787, "b": 2.898, "c": 10.268}, "sites": [["Ca", "4c", 0.2386, 0.25, 0.1638], ["Co", "4c", 0.0559, 0.25, 0.3884], ["Co", "4c", 0.0839, 0.25, 0.9024], ["O", "4c", 0.0809, 0.25, 0.5719], ["O", "4c", 0.3023, 0.25, 0.8454], ["O", "4c", 0.3861, 0.25, 0.5238], ["O", "4c", 0.4688, 0.25, 0.2878]], "relaxed_in": "r²SCAN+U (U = 2.3 eV on Co)", "starting_structure": "a calculated one from the Materials Project"}, "ground_state": {"method": "r²SCAN+U", "program": "our DFT code", "energy_above_hull_meV_per_atom": 39, "magnetic_order": "none"}, "notes_on_the_results": {"notes": ["The remaining notes are on the crystal's structure and ground state.", "The crystal lies 39 meV per atom above another structure of this formula, one from the Materials Project in space group Pmmn."]}, "run_times": {"this_property": ["Our DFT code, r²SCAN+U single point with Bader charges (28 atoms, 162 k-points): 23 s on 16 vCPUs (AMD EPYC)."]}}